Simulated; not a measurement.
{"formula": "Li4GeIrO6", "space_group": "C2", "property": "band gap", "method": {"name": "HSE06, without phonons or spin–orbit coupling", "program": "The DFT code (and the DFT code for the ground state's spin–orbit coupling)", "known_error": "In our one test on a magnet of a 4d or 5d metal HSE06's gap was about 2 eV wider than the measured one, and in 44 magnetic insulators of 3d metals it missed by 0.7 eV on average."}, "notes": ["Whether the gap is direct is judged in the zone of the magnetic cell, which is twice as large as the crystal's primitive cell and folds its bands.", "HSE06 with spin–orbit coupling isn't set up here for magnets.", "Spin–orbit coupling, which is left out, may change this gap.", "An atomic sphere holds only a third to three quarters of a 4d or 5d ion's spin.", "The remaining notes are on the crystal's structure and ground state.", "The ground state's two gaps alone don't show whether spin–orbit coupling has inverted the bands.", "The magnetic orders were compared without spin–orbit coupling, which is strong on Ir, and can change which is lowest.", "r²SCAN can choose the wrong magnetic order, or give one to a crystal that really has none."], "caution": "Some of these results are doubtful; see the notes after them.", "values": {"band_gap_eV": 1.6, "gap_type": "direct", "least_direct_gap_eV": 1.6, "band_gap_with_spin_orbit_eV": null, "sizes_of_the_largest_moments_within_atomic_spheres_μB": {"Ir": 0.5, "O": 0.1}}, "structure": {"cell": {"a": 5.124, "b": 8.726, "c": 5.053, "beta": 110.35}, "sites": [["Li", "2a", 0, 0, 0], ["Li", "2a", 0, 0.3208, 0], ["Li", "2a", 0, 0.6697, 0], ["Li", "2b", 0, 0.168, 0.5], ["Ge", "2b", 0, 0.4962, 0.5], ["Ir", "2b", 0, 0.8342, 0.5], ["O", "4c", 0.2241, 0.657, 0.7272], ["O", "4c", 0.2348, 0.4892, 0.2756], ["O", "4c", 0.2397, 0.3451, 0.7297]], "relaxed_in": "r²SCAN", "starting_structure": "a calculated one from the Open Quantum Materials Database"}, "ground_state": {"method": "r²SCAN", "program": "The DFT code, and the DFT code for spin–orbit coupling, in r²SCAN's locally collinear form", "energy_above_hull_meV_per_atom": 17, "band_gap_eV": 0.31, "band_gap_with_spin_orbit_eV": 0.46, "magnetic_order": "antiferromagnetic"}, "notes_on_the_results": {"notes": ["HSE06 can hold up moments and open a false gap in a compound of a 4d or 5d metal that is really a metal, as many ruthenates and molybdates are.", "The remaining notes are on the crystal's structure and ground state.", "Spin–orbit coupling takes the ground state's largest spin moment from 0.47 to 0.19 μB.", "The two runs' gaps are 0.46 eV with the coupling and 0.33 eV without it. The gap with the coupling is given as it stands, so its difference from the ground state's own gap includes the change of PAW data. The spins' common axis was held where it started, and another may be lower in energy.", "With spin–orbit coupling, Ir's spin density can point many ways within each atom, and r²SCAN has no unique form for that. The run with it takes the locally collinear form, which follows the spin's direction at each point. The gap and Ir's spin can depend strongly on that choice, and on the code. The projected form, which is the DFT code's default and takes only the spin along one axis, tends to give narrower gaps, and the multicollinear form wider ones. None is known to be the most accurate."]}, "run_times": {"this_property": ["HSE06 single point with band energies (24 atoms, 32 k-points, bands at 6 k-points, spin-polarised): 92 s on 16 vCPUs (Intel Xeon)."]}}